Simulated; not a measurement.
{"what": "Modifying a surface, as before an etch: O replaced by 2 Br, on bare anatase TiO₂(101)", "coverage": "6 exchanges in the cell, which is 5.2 per nm², or 1 for each (1×1) cell of the unreconstructed face", "series": "The coverage changes, through 1, 2, 3, 4 and 6 in the cell.", "method": "Plane-wave PAW DFT in our DFT code, with a smooth cutoff centred on 570 eV, a Γ-centred 2×2 mesh, a dipole correction, and Gaussian smearing of 0.02 eV, extrapolated to zero. Slabs and gases were relaxed in r²SCAN+rVV10. RPBE, rev-vdW-DF2 and HSE06 are single points on the r²SCAN+rVV10 structures and lattice, and of those only rev-vdW-DF2 has dispersion. The cell keeps the untreated lattice, so a modified layer can be strained. Energies have no zero-point, thermal or spin–orbit terms, and none is a barrier. Each slab's energy had a search for lower electronic states, spin-polarised ones included (a lighter one in HSE06). Each gas is the lowest of a few shapes, in each functional's own lowest spin, which needn't be the measured ground state.", "starting_surface": "Ti₄₈O₉₆, over 116.0 Å². The slab was cut from the bulk crystal, with 4 corrugated layers, of which the lowest is held. Its back is bare and relaxed.", "search": "Basin hopping with short anneals, on the learned potentials PET-MAD-XS and PET-MAD-S (1.6), which have no spin, tried 20,905 structures, with the added atoms on the surface, in its bonds and beneath it. From the lowest, 200 more were tried on another learned potential. In at least one round the lowest there didn't count, as part of its layer had come off or stood too high. The lowest structures at a lower coverage (repeated at other sites) and with other added elements were also tried here, first on a learned potential. The surface's own atoms could move, but none was added or lost beyond the exchange, which fixes only the net composition. A structure didn't count if a molecule had come off, if two like added atoms had bonded, if one lay among the held atoms, or if it stood over 6 Å above the starting top. DFT calculated 18 of them and relaxed 5, with PET-MAD-S choosing the optimiser's steps. The lowest in this cell needn't be the real surface's form, nor one that it can reach.", "known_errors": "This surface's values haven't been checked against measurements. On elemental metals, r²SCAN+rVV10 overbound 14 measured adatoms by a mean 12% of their bonds (0.41 eV), and RPBE erred by 5%. Against nine measured enthalpies of reactions among main-group gases, the bare electronic energies were off by a mean 2% (0.16 eV) in r²SCAN+rVV10, 8% in RPBE, 5% in rev-vdW-DF2 and 2% in HSE06. Against four of tungsten's fluorides, which also lack spin–orbit coupling, r²SCAN+rVV10 overbound by a mean 7% (0.9 eV). Removal energies haven't been checked against measurements, and aren't etch rates. They can jump by several eV between coverages, with how well the hole heals. Of about 1,600 whose remaining atoms another calculation also reached, a fifth were over 10% lower with the rest in its lowest known form. RPBE's removal energies can be far below the others'. In one test each on Si, TiN and HfO₂, relaxing the slabs in RPBE at its own volume raised them by 1, 5 and 19% (up to 0.65 eV), which closed under a fifth of that difference. A second search, twice as hard and from another seed, ended over 0.05 eV a cell above or below the first in 3 of 78 plain overlayers, and in 33 of 76 rebuilt layers. Those 33 differed by a median 3% of the mean reaction energy (0.04 eV), and four by over 10%. On the same structures and one k-point, VASP differed from our DFT code by a mean 0.7% in both 173 reaction energies (0.01 eV) and 100 removal energies (0.03 eV). Lower structures can still have been missed. A rebuilt layer's shift of levels depends on the structure that its search ended in, which all the methods share. In 76 such layers a second search moved it by a mean 22% (0.24 eV) in r²SCAN+rVV10, and by up to 2 eV, with a change of sign. It moved 78 plain overlayers' shifts by a mean 4%, and seven of those by 0.05 to 0.5 eV.", "lowest_structure_in_r²SCAN+rVV10": "Back bonds broken in the cell, besides those of the atoms that were exchanged: 18. Added atoms that lie beneath a neighbour: 3. Atoms other than H, N, O, S and halogens that lie over 1.2 Å from the starting places that they best match: 9 Ti (up to 2.6 Å; 6 lifted by over 1.5 Å, and at most 1.9). With so many moved, another matching of the atoms could give far fewer broken and new bonds. New bonds among the surface's own atoms: 18 Ti–O.", "reaction_energies_eV (negative is downhill)": [{"reaction": "O(surface) + 2 HBr(g) → 2 Br(surface) + H₂O(g)", "mean_from_the_starting_surface": {"r²SCAN+rVV10": -0.53, "RPBE": -0.1, "rev-vdW-DF2": -0.51, "HSE06": -0.14}, "methods_on_its_sign": "they agree", "mean_from_4_to_6_in_the_cell": {"r²SCAN+rVV10": 0.28, "RPBE": -0.19, "rev-vdW-DF2": -0.01, "HSE06": 0.59}}, {"reaction": "O(surface) + Br₂(g) → 2 Br(surface) + 1/2 O₂(g)", "mean_from_the_starting_surface": {"r²SCAN+rVV10": 0.91, "RPBE": 1.31, "rev-vdW-DF2": 1.03, "HSE06": 1.39}, "methods_on_its_sign": "they agree"}], "taking_off_an_atom": {"about": "The energy to take one atom of the surface into the gas, alone or with ligands from within 5 Å. PET-MAD-S ranked up to 12 unlike atoms that have enough within that reach, mostly with only their own and the nearest others, and DFT relaxed what the easiest of those left behind. That had no further search, so each value is an upper bound on its reaction's energy in this cell. A lone atom was taken from a modified site. Bonds and moves are net changes, since a like atom can drop into the hole. Only these products were tried.", "from_this_surface": [{"leaves_as": "TiBr₄(g)", "its_unpaired_electrons_in_r²SCAN+rVV10": 0, "energy_eV": {"r²SCAN+rVV10": 4.12, "RPBE": 0.52, "rev-vdW-DF2": 3.59, "HSE06": 2.21}, "methods_on_the_sign": "they agree", "bonds_cut": {"Ti–Br": 3, "Ti–O": 4}, "net_bonds_gained_by_the_rest": {"Ti–Br": 2}, "its_ligands": "It had 1 of its 4 ligands, and took 3 from other atoms.", "atoms_tried": 3, "largest_move_of_the_rest_Å": 0.8}]}, "the_modified_layer": {"about": "All in r²SCAN+rVV10, as means over each group. For the surface's own atoms, two numbers are the values before and after the modification. Bonds are judged by distance. A back bond joins two of the starting surface's atoms, other than H and terminal groups, and counts as broken once it's 25% longer or another atom has gone into it. ICOHP (more negative for a stronger covalent bond, and not a bond energy) and the bond order ICOBI come from our DFT code's own, still provisional projection, and compare only between bonds of the same elements. Bader's charges are left out where their basins are in doubt. Löwdin's depend on the projection, and show only trends.", "added_atoms": [{"atoms": "9 Br, bonded to 1 Ti", "height_over_those_Å": 2.13, "Bader_charge_e": -0.43, "Löwdin_charge_e": -0.18, "Br–Ti": {"length_Å": 2.339, "ICOHP_eV": -4.56, "ICOBI": 1.14}}, {"atoms": "3 Br, bonded to 2 Ti, with at least one of those over 0.6 Å above it", "height_over_those_Å": -0.03, "Bader_charge_e": -0.54, "Löwdin_charge_e": -0.28, "Br–Ti": {"length_Å": 2.655, "range_Å": [2.46, 2.85], "ICOHP_eV": -2.32, "ICOBI": 0.45}}], "lowest_and_highest_added_atom_over_the_starting_top_Å": [-1.91, 3.12], "mean_distance_to_the_nearest_like_added_atom_Å": {"Br": 3.72}, "the_surface's_atoms": [{"atoms": "6 Ti, bonded to 1 Br of the added atoms", "rise_Å": 0.33, "Bader_charge_e": [2.35, 2.25], "change_of_Löwdin_charge_e": -0.09, "back_bonds_an_atom": {"before": 6.0, "kept": 4.5, "broken": 0.5, "lost_in_the_exchange": 1.0}, "kept_back_bonds": {"to": "O", "length_Å": [1.953, 1.974], "ICOHP_eV": [-4.2, -4.17], "ICOBI": [0.618, 0.636]}}, {"atoms": "3 lifted Ti, bonded to 1 Br of the added atoms", "rise_Å": 1.82, "Bader_charge_e": [2.29, 2.23], "change_of_Löwdin_charge_e": -0.11, "back_bonds_an_atom": {"before": 5.0, "kept": 2.0, "broken": 2.0, "lost_in_the_exchange": 1.0, "new": {"O": 2.0}}, "kept_back_bonds": {"to": "O", "length_Å": [1.894, 1.879], "ICOHP_eV": [-5.04, -5.12], "ICOBI": [0.797, 0.785]}}, {"atoms": "3 lifted Ti, bonded to 2 Br of the added atoms", "rise_Å": 1.9, "Bader_charge_e": [2.33, 2.23], "change_of_Löwdin_charge_e": -0.14, "back_bonds_an_atom": {"before": 6.0, "kept": 4.0, "broken": 1.0, "lost_in_the_exchange": 1.0}, "kept_back_bonds": {"to": "O", "length_Å": [1.919, 1.94], "ICOHP_eV": [-4.68, -4.32], "ICOBI": [0.721, 0.643]}}], "broken_back_bonds_in_the_cell": 18}, "levels_eV": {"about": "The edges are the highest filled and lowest empty levels on the mesh, from the vacuum over the top face. The whole slab's are often states of its untreated back, so the upper half's take only levels with a third or more of their weight above about the starting slab's middle, and can jump by 1 eV or more as a level crosses that share. They are a thin slab's, which may be surface states, and aren't the bulk's ionisation energy or electron affinity.", "edges": {"r²SCAN+rVV10": {"before": {"whole_slab": [-7.74, -5.0], "upper_half": [-7.74, -5.0]}, "after": {"whole_slab": [-7.54, -6.07], "upper_half": [-7.54, -6.05]}}, "HSE06": {"before": {"whole_slab": [-8.47, -4.59], "upper_half": [-8.47, -4.59]}, "after": {"whole_slab": [-7.98, -5.76], "upper_half": [-7.98, -5.74]}}}, "rise_of_the_vacuum_level_over_the_held_atoms'_potential": {"r²SCAN+rVV10": 1.2, "RPBE": 1.09, "rev-vdW-DF2": 0.93, "HSE06": 1.32}}, "other_structures": {"others_that_r²SCAN+rVV10_relaxed_to_within_0.01_to_0.2_eV_a_cell": 0, "some_with_other_sites_or_bonds (which needn't be the next lowest)": [{"r²SCAN+rVV10_energy_above_this_one_eV_a_cell": 0.45, "added_atoms": "6 Br bonded to 2 Ti; 4 Br bonded to 1 Ti; 2 Br bonded to 2 Ti, with at least one of those over 0.6 Å above it. Broken bonds of the surface's own: 6. New ones: 2."}, {"r²SCAN+rVV10_energy_above_this_one_eV_a_cell": 0.69, "added_atoms": "6 Br bonded to 1 Ti; 6 Br bonded to 2 Ti. Broken bonds of the surface's own: 0."}]}, "structure": {"about": "Relaxed in r²SCAN+rVV10, in Cartesian Å, and without its 84 deepest atoms.", "cell": [[11.325, 0.0, 0.0], [0.0, 10.247, 0.0], [0.0, 0.0, 32.0]], "added": ["Br 5.66 5.21 17.92", "Br 1.89 5.21 17.92", "Br 9.44 5.21 17.92", "Br 11.32 9.34 17.45", "Br 7.55 9.34 17.45", "Br 3.77 9.34 17.45", "Br 9.44 1.87 16.01", "Br 1.89 1.87 16.01", "Br 5.66 1.87 16.01", "Br 3.77 6.89 12.89", "Br 7.55 6.89 12.89", "Br 11.32 6.89 12.89"], "others": ["O 11.32 6.49 15.77", "O 3.77 6.49 15.77", "O 7.55 6.49 15.77", "Ti 1.89 6.06 15.74", "Ti 5.66 6.06 15.74", "Ti 9.44 6.06 15.74", "Ti 3.77 8.42 15.29", "Ti 7.55 8.41 15.29", "Ti 11.32 8.41 15.29", "O 1.89 8.00 15.25", "O 5.66 8.00 15.25", "O 9.44 8.00 15.25", "O 1.89 4.66 14.57", "O 5.66 4.66 14.57", "O 9.44 4.66 14.57", "O 11.32 9.90 14.09", "O 3.77 9.90 14.09", "O 7.55 9.90 14.09", "Ti 9.44 2.98 13.97", "Ti 1.89 2.98 13.97", "Ti 5.66 2.98 13.97", "O 7.55 2.60 13.57", "O 11.32 2.60 13.57", "O 3.77 2.60 13.57", "Ti 7.55 0.75 12.74", "Ti 11.32 0.75 12.74", "Ti 3.77 0.75 12.73", "O 9.44 1.35 12.49", "O 1.89 1.35 12.49", "O 5.66 1.35 12.49", "O 5.66 4.14 11.43", "O 1.89 4.14 11.43", "O 9.44 4.14 11.43", "O 7.55 9.58 11.33", "O 11.32 9.58 11.33", "O 3.77 9.58 11.33", "O 11.32 1.99 10.74", "O 3.77 1.99 10.74", "O 7.55 1.99 10.74", "Ti 5.66 2.49 10.60", "Ti 1.89 2.49 10.60", "Ti 9.44 2.49 10.60", "Ti 7.55 7.67 10.55", "Ti 3.77 7.67 10.55", "Ti 11.32 7.67 10.55", "O 9.44 7.27 10.41", "O 5.66 7.27 10.41", "O 1.89 7.27 10.41", "O 7.55 5.74 9.98", "O 11.32 5.74 9.98", "O 3.77 5.74 9.98", "Ti 5.66 5.30 9.96", "Ti 9.44 5.30 9.96", "Ti 1.89 5.30 9.96"]}, "run_times": ["r²SCAN+rVV10 relaxation of the starting surface in our DFT code, with other functionals' single points (144 atoms): 764 s on 16 vCPUs (AMD EPYC).", "r²SCAN+rVV10 relaxations of a gas in our DFT code, with other functionals' single points, 5 runs (2 to 5 atoms): 143 to 800 s each on 8 vCPUs (AMD EPYC).", "relaxations with the treatment undone, on the learned potential PET-MAD-S (1.6): 169 s on 16 vCPUs (AMD EPYC).", "HSE06 single points in our DFT code, from r²SCAN+rVV10's states (144 atoms): 64 s on one H100.", "basin hopping on the learned potentials PET-MAD-XS and PET-MAD-S (1.6), 2 runs (150 atoms): 4,081 to 4,735 s each on 16 vCPUs (AMD EPYC).", "random changes to structures, with no calculation: 17 s on 4 vCPUs (Intel Xeon).", "relaxations with a learned potential, and not DFT, 3 runs (150 atoms): 2 to 19 s each on one shared H100.", "r²SCAN+rVV10 relaxations of a coverage's candidates in our DFT code, with other functionals' single points (150 atoms): 3,100 s on 16 vCPUs (AMD EPYC).", "r²SCAN+rVV10 relaxations of the surfaces that products leave behind, in our DFT code, with other functionals' single points (145 atoms): 2,803 s on 16 vCPUs (Intel Xeon).", "HSE06 single points in our DFT code, from r²SCAN+rVV10's states (150 atoms): 3,846 s on 32 vCPUs (Intel Xeon)."]}